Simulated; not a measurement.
{"formula": "La3Cu3Sb4", "space_group": "I-43d", "property": "quasiparticle band gap", "method": {"name": "G₀W₀ from r²SCAN with the DFT code's correction for the incomplete basis and the self-energy's off-diagonal terms, without phonons or spin–orbit coupling, but for the values that name the coupling", "program": "The DFT code, with the basis correction and the off-diagonal terms from", "known_error": "In our tests on 40 compounds of Cu, G₀W₀ from r²SCAN with the basis correction and the self-energy's diagonal alone missed 26 measured band gaps by 0.3 eV on average (by 14% in the median) and by 0.8 at worst, and was too wide in 6 and too narrow in 20. It lay from 0.19 eV below to 0.78 eV above the 14 measured optical gaps, which excitons can lower, and differed from them by 7% in the median. Spin–orbit coupling was included in those tests."}, "notes": ["For the gap with spin–orbit coupling, each band edge is moved as the coupling moves it in r²SCAN.", "Coordinates of k are in the reciprocal axes of the conventional cell."], "caution": "The crystal's structure or ground state is in some doubt; see the notes after the results.", "structure": {"cell": {"a": 9.888}, "sites": [["La", "12a", 0.375, 0, 0.25], ["Cu", "12b", 0.875, 0, 0.25], ["Sb", "16c", 0.0779, 0.0779, 0.0779]], "relaxed_in": "r²SCAN", "starting_structure": "a calculated one from the Materials Project"}, "values": {"band_gap_eV": 0.56, "gap_type": "indirect, but nearly direct", "valence_top_at": "near k = (0.21, 0, 0)", "conduction_bottom_at": "Γ", "least_direct_gap_eV": 0.58, "least_direct_gap_at": "Γ", "numerical_error_eV": 0.25, "quasiparticle_weight_at_valence_top": 0.76, "quasiparticle_weight_at_conduction_bottom": 0.76, "gap_between_the_same_states_in_r²SCAN_eV": 0.42, "gap_between_the_same_states_with_bare_exchange_eV": 3.5, "band_gap_with_spin_orbit_eV": 0.46, "least_direct_gap_with_spin_orbit_eV": 0.5}, "ground_state": {"method": "r²SCAN", "program": "dft", "energy_above_hull_meV_per_atom": 0, "band_gap_eV": 0.42, "band_gap_with_spin_orbit_eV": 0.32, "magnetic_order": "none"}, "notes_on_the_results": {"notes": ["At their nearest, the two edges' k-points lie 0.14 Å⁻¹ apart.", "On 32 k-points, with the screening and the empty bands cut off at 100 eV, G₀W₀'s gap is an unconverged 0.55 eV between the two states that form the edges with the basis correction, but before the bands mix. Extrapolating the mesh, from 16 and 32 points, changes that by +0.01 eV. The DFT code's own correction for the incomplete basis, taken from two further runs on that finer mesh, one without it and one with it and with the program's own choice of bands and screening cutoff, changes it by −0.03 eV. The self-energy's off-diagonal terms, which let the bands mix, are from one more run on that mesh, with more bands, and change the gap by +0.02 eV. An edge lies between the mesh's points, where the correction is interpolated. The numerical error is about ±0.25 eV, mostly from the basis. The basis's share of that error isn't measured for this crystal, but is taken as 40% of the correction, and at least 0.25 eV. That of the mixing is taken as 1% of the gap.", "r²SCAN can mix the empty f levels of La with the d levels, which the off-diagonal terms can undo.", "The weights Z, the gaps between the same states and any remark on the bands' order are for the states before they mix.", "The compact d and f levels of Cu and La converge very slowly with the basis in GW, so where they form a band edge, the gap rests on the DFT code's correction for that basis, and may be off by a few tenths of an eV.", "With the coupling, r²SCAN's least direct gap is 0.35 eV. Its bands are taken not to be inverted, since the states on the gap's two sides don't exchange their weights on the elements.", "The quasiparticle equation is linearised, but for the off-diagonal terms' effect, which is the difference between its roots with and without them. The weights Z are from the runs without the basis correction.", "The DFT code gives the quasiparticle levels and their correction for the basis, and our own scripts extrapolate them in k-points and interpolate them onto a denser mesh of k-points.", "The remaining notes are on the crystal's structure and ground state.", "The ground state's band edges weren't searched for again with spin–orbit coupling, so its gap with that may be too wide."]}, "run_times": {"this_property": ["G₀W₀@r²SCAN quasiparticle energies with their ground state, 2 runs (20 atoms, 1,248 bands, 100 eV screening cutoff): 3.0 min (16 k-points) and 5.3 min (32 k-points) on 16 vCPUs (AMD EPYC).", "r²SCAN single point with band energies, 3 runs (20 atoms): from 24 s (4×4×4 k-mesh, bands at 2 k-points) to 32 s (32 k-points, bands at 8 k-points) on 4 vCPUs (AMD EPYC), summing to 82 s.", "G₀W₀@r²SCAN quasiparticle energies without the basis correction, with their ground state (20 atoms, 32 k-points, 1,248 bands, 100 eV screening cutoff): 36 min on 4 vCPUs (Intel Xeon).", "G₀W₀@r²SCAN quasiparticle energies with the basis correction, with their ground state (20 atoms, 32 k-points, 850 bands, 100 eV screening cutoff): 31 min on 4 vCPUs (Intel Xeon).", "G₀W₀@r²SCAN quasiparticle energies with the basis correction and off-diagonal terms, with their ground state (20 atoms, 32 k-points, 1,001 bands, 100 eV screening cutoff): 63 min on 4 vCPUs (Intel Xeon).", "r²SCAN+SOC single point with band energies, 2 runs (20 atoms, 32 k-points): 53 s (bands at 8 k-points) and 73 s (with a search for the band edges over many further k-points) on 16 vCPUs (AMD EPYC).", "Together these used 12 vCPU-hours."]}}